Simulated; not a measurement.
{"material": "amorphous SiO₂/largely crystalline HfO₂ with an oxide layer of 75% Be and 25% Ti", "family": "dipole layers between amorphous silica and largely crystalline hafnia", "design": {"dopant": "Ti", "codopant": "Be", "share": 75}, "added_cations_1e14_per_cm2": {"Be": 5.44, "Ti": 1.81}, "method": "Learned potentials made this structure. NEP89 quenched the two films, and PET-MAD relaxed them, and then, with every mass set to 25 u, melted the middle of the stack at 5000 K, held it at 3200 K for 4.5 ps, cooled it to 1400 K in 9 ps and then to 100 K, and relaxed it. r²SCAN at 500 eV (PAW, Γ point, dipole correction) then relaxed it for up to 12 steps, towards 0.12 eV/Å. Atoms tagged 0 stayed where the potentials put them, and those tagged 2 moved as one body. The undoped stacks' and crystalline oxides' values were calculated beforehand in the DFT code, with the same PAW files. A threshold shift is the vacuum step of a blank, which is the same stack with a layer of HfO₂, less this stack's.", "check_against_measurements": "This method missed its check: for six elements, differences between mean shifts were 0.32 V off, where 0.25 was allowed and predicting no change gives 0.44. That supports a large change's direction, and not its size. The other quantities are unchecked. No measured shift was compared for Be. Measured with Ti alone, in other stacks: about +0.25 V for 1 nm of its oxide (Maeng et al., Applied Physics Letters 96, 082905, 2010).", "limits": "There is no silicon channel, gate metal or fixed charge, and the layer was put at the interface by hand. The potentials have no explicit long-range electrostatics. PET-MAD's energies favour large dipoles more than r²SCAN's do, so it probably exaggerates differences between layers. The slab's free faces can set its gap. The melt's height is fixed by an assumed volume for each oxide, which the added thickness mostly repeats.", "note": "This is one small glass. Its step scatters from glass to glass by 0.6 to 1.2 V, depending on the layer, so only the mean of many is a prediction. A state's shares are as the DFT code divides it among the atoms, and another division would give other shares.", "zero_of_the_shifts": "The blank only adds HfO₂ to HfO₂, which should shift nothing, yet its vacuum step lies 0.26 ± 0.05 V from that of the stack with no layer, for an unknown cause. So the zero of these shifts is unsure by about that much, and those from the blank were mostly more negative than the measured ones.", "threshold_shift_of_all_cells_V": {"mean": 0.125, "standard_error": 0.074, "cells": 128, "mean_from_the_stack_with_no_layer": 0.389}, "r2SCAN": {"vacuum_step_hafnia_less_silica_eV": 0.275, "slab_gap_eV": 2.89, "highest_filled_state_shares": {"O": 0.95, "Si": 0.0, "Hf": 0.05, "Be": 0.0, "Ti": 0.0}, "lowest_empty_state_shares": {"O": 0.23, "Si": 0.0, "Hf": 0.07, "Be": 0.0, "Ti": 0.69}, "threshold_shift_V": -1.244, "largest_force_left_eV_per_angstrom": 0.124, "dopants": {"Be": {"effective_coordination_number": 3.2, "oxygen_bond_angstrom": 1.598, "share_of_its_oxygens_on_Si": 0.38, "share_of_its_oxygens_on_Hf": 0.69}, "Ti": {"effective_coordination_number": 3.94, "oxygen_bond_angstrom": 1.841, "share_of_its_oxygens_on_Si": 0.11, "share_of_its_oxygens_on_Hf": 0.89}}, "Si_O_Si_bridges": 41, "oxygens_on_one_Si": 13, "O_O_bonds": 0}, "structure_from_the_learned_potentials": {"cell_angstrom": [10.5, 10.5, 28.0], "elements": "O O O Si O O Si O O Si Si Si O O Si Si O Si O Si O Si Si Si O O Si O Si O O O Si Si O O Si O O Si O O Si O O O O O O O O O O Si O Si Si O O Si O O O O O O O O Si O O O O Hf Hf O O O O O O O O Hf Hf O O Hf O O O Hf O O O O Hf Hf O O O O Hf O Hf O O O Hf O Hf Hf O O O O O Hf Hf Hf O O O Hf Hf O O Hf O Hf O O O Hf O Hf O O O O Hf O Hf O O O Be O Be Be Ti O Be O O Ti O Be O Be O O", "tags": "011011110011110001000010000011011101011110111101000011001110011110001010212112212221211212111111112222111222212212111221122122111222221121122211111111111111111111", "positions_angstrom": [[9.99, 1.163, 5.315], [5.783, 9.117, 10.439], [7.087, 5.353, 16.474], [6.334, 0.602, 7.105], [10.432, 8.535, 9.255], [7.704, 3.805, 10.196], [7.07, 2.867, 11.401], [10.19, 9.672, 11.783], [8.33, 4.993, 7.808], [7.31, 4.896, 9.072], [0.452, 1.72, 9.13], [4.318, 8.393, 9.806], [6.789, 1.304, 10.861], [8.111, 2.774, 12.617], [10.016, 8.405, 7.696], [2.273, 7.023, 6.925], [2.165, 5.665, 6.027], [7.091, 7.855, 10.627], [5.89, 4.426, 8.391], [10.462, 2.546, 6.104], [2.137, 4.033, 8.097], [7.879, 7.685, 5.882], [3.236, 6.028, 11.529], [8.198, 4.75, 6.191], [9.816, 9.944, 7.195], [5.176, 10.099, 6.553], [4.969, 8.501, 6.775], [7.59, 0.715, 6.087], [4.806, 4.141, 13.122], [7.101, 6.467, 9.771], [8.616, 7.689, 7.319], [8.152, 5.147, 14.173], [0.311, 5.84, 11.425], [9.758, 9.64, 10.231], [2.608, 6.528, 8.45], [4.663, 0.726, 9.402], [9.007, 10.452, 5.87], [9.552, 3.037, 14.428], [3.007, 4.84, 10.435], [6.147, 0.249, 9.845], [1.946, 1.022, 9.014], [3.49, 7.952, 6.331], [2.687, 1.853, 12.728], [8.213, 9.016, 10.319], [9.859, 0.621, 9.649], [4.142, 5.571, 12.729], [8.546, 9.016, 5.118], [7.115, 7.753, 12.217], [6.987, 0.029, 8.47], [0.841, 7.789, 6.974], [8.214, 6.169, 5.348], [1.482, 3.083, 5.744], [4.134, 7.162, 10.77], [6.418, 5.068, 17.985], [6.249, 7.796, 6.037], [5.566, 3.624, 6.992], [2.021, 5.188, 9.199], [5.481, 0.588, 17.54], [0.496, 2.903, 10.169], [2.477, 4.132, 6.512], [10.492, 2.224, 7.687], [5.701, 3.571, 11.859], [5.84, 3.571, 17.813], [3.052, 9.359, 9.946], [2.56, 0.868, 13.995], [5.664, 2.043, 7.305], [4.088, 3.887, 6.364], [4.992, 8.235, 8.364], [3.139, 0.491, 9.927], [6.736, 4.058, 5.944], [0.568, 5.562, 9.83], [9.41, 3.754, 5.761], [3.641, 0.297, 20.868], [9.154, 0.349, 18.866], [2.229, 5.554, 21.353], [2.707, 0.328, 16.938], [2.655, 6.896, 16.861], [8.85, 2.055, 22.833], [8.852, 9.051, 22.834], [2.365, 5.92, 19.195], [1.114, 0.304, 21.068], [6.365, 3.806, 21.068], [0.792, 9.055, 22.88], [3.789, 7.353, 18.699], [10.146, 0.304, 22.46], [5.499, 4.384, 14.484], [7.62, 8.24, 16.207], [2.23, 9.054, 21.353], [4.716, 8.277, 16.847], [8.851, 5.556, 22.835], [10.437, 0.234, 17.283], [9.472, 3.849, 18.886], [10.286, 4.493, 12.204], [7.769, 1.943, 19.164], [7.669, 5.144, 19.053], [3.16, 1.079, 11.414], [8.98, 8.352, 12.682], [6.945, 2.086, 17.2], [8.893, 7.298, 20.875], [3.6, 9.052, 22.826], [8.894, 0.299, 20.877], [0.791, 2.055, 22.881], [0.292, 1.386, 14.324], [0.918, 2.452, 15.826], [8.663, 6.397, 15.701], [6.366, 0.306, 21.067], [3.64, 3.801, 20.87], [1.112, 3.804, 21.065], [4.893, 7.304, 22.455], [0.919, 3.867, 17.988], [7.481, 9.055, 21.361], [2.228, 2.055, 21.352], [8.917, 3.117, 17.097], [6.039, 2.054, 22.881], [2.588, 9.047, 19.153], [7.95, 0.14, 17.106], [10.362, 1.954, 19.233], [4.893, 0.303, 22.453], [10.146, 3.803, 22.459], [1.25, 1.826, 17.754], [2.659, 1.773, 19.145], [1.115, 7.303, 21.067], [6.366, 7.306, 21.07], [1.091, 5.841, 17.606], [4.893, 3.804, 22.454], [6.04, 5.554, 22.882], [9.439, 7.93, 14.481], [6.347, 9.2, 17.571], [3.181, 8.547, 14.778], [7.48, 2.055, 21.36], [3.598, 2.052, 22.823], [3.6, 5.555, 22.825], [0.793, 5.553, 22.879], [10.145, 7.303, 22.459], [10.242, 5.183, 16.056], [9.325, 9.515, 15.986], [3.642, 7.3, 20.868], [5.156, 9.036, 19.193], [7.857, 8.91, 19.067], [8.89, 3.802, 20.877], [7.48, 5.555, 21.362], [6.04, 9.056, 22.881], [3.797, 0.092, 18.769], [10.115, 5.879, 18.983], [3.537, 3.113, 13.127], [9.944, 7.656, 17.114], [9.003, 4.092, 13.345], [10.357, 9.127, 19.383], [3.616, 7.699, 15.979], [6.9, 4.301, 15.051], [9.437, 7.745, 19.024], [1.082, 2.207, 12.588], [9.986, 3.57, 15.918], [5.338, 6.138, 18.438], [8.909, 0.539, 14.456], [2.476, 10.032, 15.294], [7.117, 2.61, 15.258], [8.191, 2.088, 14.27], [1.733, 6.459, 11.985], [0.35, 3.17, 11.604], [0.669, 9.937, 14.988], [9.652, 6.904, 11.632]]}, "structure_after_r2SCAN": {"cell_angstrom": [10.5, 10.5, 28.0], "elements": "O O O Si O O Si O O Si Si Si O O Si Si O Si O Si O Si Si Si O O Si O Si O O O Si Si O O Si O O Si O O Si O O O O O O O O O O Si O Si Si O O Si O O O O O O O O Si O O O O Hf Hf O O O O O O O O Hf Hf O O Hf O O O Hf O O O O Hf Hf O O O O Hf O Hf O O O Hf O Hf Hf O O O O O Hf Hf Hf O O O Hf Hf O O Hf O Hf O O O Hf O Hf O O O O Hf O Hf O O O Be O Be Be Ti O Be O O Ti O Be O Be O O", "tags": "011011110011110001000010000011011101011110111101000011001110011110001010212112212221211212111111112222111222212212111221122122111222221121122211111111111111111111", "positions_angstrom": [[9.99, 1.163, 5.315], [5.871, 8.996, 10.47], [7.432, 4.374, 16.61], [6.334, 0.602, 7.105], [10.461, 8.488, 9.253], [7.694, 3.727, 10.1], [7.304, 2.684, 11.319], [10.316, 9.569, 11.871], [8.33, 4.993, 7.808], [7.31, 4.896, 9.072], [0.517, 1.64, 9.117], [4.392, 8.255, 9.859], [6.877, 1.146, 10.837], [8.593, 2.498, 12.218], [10.016, 8.405, 7.696], [2.273, 7.023, 6.925], [2.165, 5.665, 6.027], [7.239, 7.814, 10.713], [5.89, 4.426, 8.391], [10.462, 2.546, 6.104], [2.137, 4.033, 8.097], [7.879, 7.685, 5.882], [3.48, 5.793, 11.603], [8.198, 4.75, 6.191], [9.816, 9.944, 7.195], [5.176, 10.099, 6.553], [4.969, 8.501, 6.775], [7.59, 0.715, 6.087], [4.987, 3.723, 13.229], [7.163, 6.435, 9.825], [8.616, 7.689, 7.319], [8.263, 4.32, 14.264], [0.514, 5.676, 11.625], [9.846, 9.56, 10.317], [2.608, 6.528, 8.45], [4.694, 0.578, 9.385], [9.007, 10.452, 5.87], [9.577, 2.135, 14.454], [3.236, 4.768, 10.356], [6.175, 0.13, 9.853], [1.987, 0.871, 8.92], [3.49, 7.952, 6.331], [2.759, 1.513, 12.772], [8.288, 8.992, 10.323], [9.954, 0.532, 9.689], [4.401, 5.175, 12.739], [8.546, 9.016, 5.118], [7.339, 7.681, 12.299], [6.987, 0.029, 8.47], [0.841, 7.789, 6.974], [8.214, 6.169, 5.348], [1.482, 3.083, 5.744], [4.297, 7.04, 10.878], [6.781, 4.116, 18.118], [6.249, 7.796, 6.037], [5.566, 3.624, 6.992], [2.122, 5.158, 9.244], [5.832, -0.382, 17.719], [0.67, 2.754, 10.22], [2.477, 4.132, 6.512], [10.492, 2.224, 7.687], [5.972, 3.244, 12.02], [6.175, 2.624, 18.0], [3.11, 9.207, 9.989], [2.632, 0.267, 13.821], [5.664, 2.043, 7.305], [4.088, 3.887, 6.364], [4.992, 8.235, 8.364], [3.16, 0.34, 9.874], [6.736, 4.058, 5.944], [0.73, 5.466, 9.999], [9.41, 3.754, 5.761], [4.008, -0.761, 20.969], [9.535, -0.658, 18.989], [2.596, 4.496, 21.454], [3.036, -0.517, 16.872], [2.949, 5.992, 16.906], [9.217, 0.997, 22.934], [9.218, 7.993, 22.935], [2.713, 4.885, 19.228], [1.481, -0.754, 21.169], [6.732, 2.747, 21.169], [1.159, 7.997, 22.981], [4.109, 6.349, 18.791], [10.512, -0.755, 22.561], [5.647, 3.787, 14.641], [7.937, 7.202, 16.442], [2.597, 7.996, 21.454], [4.947, 7.471, 16.995], [9.218, 4.497, 22.936], [10.874, -0.858, 17.443], [9.816, 2.848, 18.975], [10.553, 4.289, 12.358], [8.124, 0.914, 19.274], [8.031, 4.158, 19.185], [3.175, 0.96, 11.336], [9.152, 8.223, 12.974], [7.227, 1.114, 17.381], [9.26, 6.24, 20.977], [3.967, 7.994, 22.927], [9.26, -0.759, 20.978], [1.158, 0.997, 22.982], [0.376, 0.576, 14.105], [0.956, 1.385, 15.798], [8.933, 5.471, 15.742], [6.733, -0.752, 21.169], [4.007, 2.743, 20.971], [1.479, 2.746, 21.166], [5.26, 6.246, 22.556], [1.261, 2.86, 17.97], [7.848, 7.997, 21.462], [2.595, 0.997, 21.454], [9.183, 2.127, 17.195], [6.406, 0.996, 22.982], [2.913, 8.024, 19.221], [8.34, -0.851, 17.202], [10.715, 0.961, 19.273], [5.26, -0.755, 22.554], [10.512, 2.745, 22.56], [1.577, 0.855, 17.768], [2.951, 0.704, 19.207], [1.482, 6.245, 21.168], [6.733, 6.247, 21.171], [1.451, 4.839, 17.638], [5.26, 2.746, 22.555], [6.407, 4.496, 22.983], [9.57, 7.151, 14.54], [6.676, 8.208, 17.731], [3.391, 7.869, 14.905], [7.847, 0.997, 21.461], [3.965, 0.994, 22.925], [3.967, 4.497, 22.926], [1.16, 4.495, 22.981], [10.512, 6.245, 22.56], [10.489, 4.208, 16.098], [9.747, 8.447, 16.215], [4.009, 6.242, 20.97], [5.503, 8.024, 19.348], [8.217, 7.9, 19.193], [9.257, 2.744, 20.978], [7.847, 4.497, 21.463], [6.407, 7.998, 22.982], [4.112, -0.942, 18.854], [10.476, 4.863, 19.012], [3.695, 2.702, 13.226], [10.322, 6.713, 17.172], [9.131, 3.382, 13.4], [10.707, 8.058, 19.505], [3.807, 6.986, 16.115], [7.044, 3.483, 15.194], [9.767, 6.699, 19.15], [1.168, 1.909, 12.681], [10.193, 2.588, 15.969], [5.74, 5.246, 18.504], [8.965, -0.378, 14.272], [2.663, 9.392, 15.202], [7.212, 1.711, 15.394], [8.348, 1.113, 14.602], [2.004, 6.188, 12.149], [0.44, 2.936, 11.683], [0.819, 9.174, 14.892], [9.939, 6.841, 11.82]]}, "run_times": ["melt and quench of 2 cells with the learned potential PET-MAD, 64 runs (162 atoms): 3,351 to 7,059 s each on 4 vCPUs (AMD EPYC).", "r²SCAN relaxation, 128 runs (162 atoms): 124 to 1,234 s each on 16 vCPUs (AMD EPYC, Intel Xeon).", "HSE06 single point, 4 runs (162 atoms): 381 to 1,154 s each on 16 vCPUs (AMD EPYC, Intel Xeon)."]}